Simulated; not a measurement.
{"formula": "Y3ReO7", "space_group": "C222_1", "property": "effective masses", "method": {"name": "r²SCAN without spin–orbit coupling or phonons, as the bare bands' conductivity masses, averaged over each edge's carriers at 300 K", "program": "The DFT code and BoltzTraP2 26.3.1", "known_error": "We have no test on magnets or on bands as narrow as its electrons' and holes', whose masses depend strongly on the functional, and whose real carriers often hop as small polarons."}, "notes": ["A carrier's mass is the harmonic mean over directions.", "The distance to the next band is the least at one k-point, among the states within 0.1 eV of the edge.", "Spin–orbit coupling on its heavy atoms can change the masses markedly.", "The moments are held in their order, which a real crystal may have lost at 300 K. Another order, even of nearly the same energy, can halve or double a heavy mass.", "Values are capped at 50 mₑ. A heavier mass is only rough, and the interpolation's noise can make it far too light.", "Coordinates of k are in the reciprocal axes of the conventional cell.", "The remaining notes are on the crystal's structure and ground state.", "The magnetic orders were compared without spin–orbit coupling, which is strong on Re, and can change which is lowest.", "r²SCAN can choose the wrong magnetic order, or give one to a crystal that really has none."], "caution": "Some of these results are doubtful; see the notes after them.", "values": {"electron_mass_mₑ": 4.0, "electron_masses_by_direction_mₑ": {"along a": 1.5, "along b": 18, "along c": "over 50"}, "electron_density_of_states_mass_mₑ": 5.9, "effective_density_of_conduction_states_at_300_K_per_cm3": 3.6e+20, "conduction_bottom_at": "Γ", "distance_to_the_next_conduction_band_of_its_spin_eV": 0.63, "hole_mass_mₑ": 3.6, "hole_masses_by_direction_mₑ": {"along c": 1.8, "along b": 5.5, "along a": 10}, "hole_density_of_states_mass_mₑ": 4.0, "effective_density_of_valence_states_at_300_K_per_cm3": 2e+20, "valence_top_at": "zone-boundary point k = (0, 0, 0.5)", "distance_to_the_next_valence_band_of_its_spin_eV": 0.17}, "structure": {"cell": {"a": 7.478, "b": 10.467, "c": 7.395}, "sites": [["Y", "4a", 0.0379, 0, 0], ["Y", "8c", 0.2321, 0.2676, 0.7569], ["Re", "4a", 0.502, 0, 0], ["O", "4b", 0, 0.13, 0.25], ["O", "4b", 0, 0.5727, 0.25], ["O", "4b", 0, 0.8631, 0.25], ["O", "8c", 0.1748, 0.3705, 0.038], ["O", "8c", 0.2029, 0.378, 0.4762]], "relaxed_in": "r²SCAN", "starting_structure": "a calculated one from the Materials Cloud three-dimensional crystals database, as copied in the data set Massive Atomic Diversity"}, "ground_state": {"method": "r²SCAN", "program": "dft", "energy_above_hull_meV_per_atom": 24, "magnetic_order": "antiferromagnetic"}, "notes_on_the_results": {"notes": ["Electrons, whose edge lies at Γ: 1.48 mₑ along a, 17.5 along b and 56 along c, with a harmonic mean of 4.00. Their density-of-states mass, with all bands and valleys, is 5.93 mₑ. At the edge's own wavevector, the next band of its spin lies 0.69 eV higher. Among the states within 0.1 eV of the edge, that vertical distance falls to about 0.63 eV.", "The gap of these bands, 0.58 eV, is well under HSE06's, 1.84, but HSE06 can overstate the gaps of such compounds, so either may be the nearer.", "The real crystal may be a metal, without these band edges.", "The remaining notes are on the crystal's structure and ground state.", "Without a U, the gap in r²SCAN of a compound with moments on an open d shell can be several times too narrow."]}, "run_times": {"this_property": ["r²SCAN single point with band energies, 5 runs (22 atoms, 128 k-points, spin-polarised): from 68 s (bands at 59 k-points) to 1.8 min (bands at 320 k-points) on 16 vCPUs (AMD EPYC), summing to 7.3 min.", "BoltzTraP2, band interpolation and Boltzmann transport (22 atoms, 6 bands, 568 irreducible k-points): 5 s on 4 vCPUs (Intel Xeon).", "Together these used 2.0 vCPU-hours."]}}